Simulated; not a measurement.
{"material": "Cu(001) on YTaO₄(−111) (M′-fergusonite structure)", "family": "metal films on oxides and halides", "design": {"metal": "Cu(001)", "substrate": "YTaO4(-111)"}, "interface": "Cu(001) on YTaO₄(−111) (M′-fergusonite structure)", "metal_structure": "fcc", "model": "A clean film on a clean face, at 0 K. It is strained to a common cell with at least six of its atoms to a layer, and never to a smaller one or a multiple of that, even where the two lattices match, so it usually meets the face at many different sites. The work of adhesion is the work to part them, or twice the metal's surface energy if that is less. The contact angle follows from it by the Young–Dupré equation.", "method": "r²SCAN+rVV10 with PAW at 450 eV, in the DFT code. The learned potential PET-MAD searched for the face's reconstruction and the film's placing, and DFT relaxed the lowest that it found, with the ceramic's lower half held and the film's outer layers rigid. There is no dipole correction. Each material's crystal and surface energy, and an insulator's band edges, were calculated once beforehand, and aren't among this design's timed runs.", "check_against_measurements": {"summary": "The work of adhesion was compared with published wetting, mostly read at second hand (Harding 1970, Ogino 1973, Li 1992, Gladkikh 2015, and others). Nearly all is of liquid drops, whose works were divided by 0.78, the median ratio of the liquids' measured tensions to the calculated surface energies. On 46 pairs, changes were 0.73 J/m² off, against 0.84 for predicting none, but changes of substrate alone were no better than predicting none, and Fe, Co and Ni on silica came out about 1 J/m² too low. So the least change is supported only for a change of metal. A single contact angle, fitted to all pairs, does better, at 0.60. Pairs that reacted in the laboratory were left out, though some are allowed here, such as Ti on MgO. The angle was not scored, and the height and the barrier are unchecked. Three pairs that were found later, on Y₂O₃ and BaTiO₃, were missed by 0.4 to 0.6 J/m², and leave those figures nearly as they are. Only 16 of the listed crystals were compared, so the rest are unchecked, as are films of Sb, Bi and compounds.", "properties": {"work of adhesion": {"bar": "missed, with an error in a change of 0.73 J/m² where at most 0.45 was allowed, and 73% of signs right where 80% were needed", "least_change_taken_as_resolved": "0.8 J/m²"}}, "failed": {"a work of adhesion's change between two substrates": "an error in a change of 0.68 J/m², against a bar of 0.45 and 0.60 for predicting no change"}}, "warnings": ["There is no Hubbard U, and no spin unless the metal is a magnet, so electrons that pass to the oxide's cations are poorly described."], "work_of_adhesion_J_per_m2": 0.92, "work_to_part_J_per_m2": 0.92, "work_to_part_before_sides_relax_J_per_m2": 1.27, "work_to_part_by_PET_MAD_J_per_m2": 0.59, "given_back_as_sides_relax_J_per_m2": {"film": 0.04, "ceramic": 0.3}, "contact_angle_degrees": 123, "metal_surface_energy_J_per_m2": 2.02, "ceramic_surface_energy_mean_of_both_faces_J_per_m2": 1.17, "first_layer_above_highest_ceramic_atom_angstrom": 1.66, "first_layer_to_nearest_ceramic_atom": {"Cu–O": {"least_angstrom": 2.0, "mean_angstrom": 2.42, "film_atoms": 14, "film_atoms_near_the_least": 7, "near_means_within_angstrom": 0.35}, "Cu–Ta": {"least_angstrom": 2.75, "mean_angstrom": 3.44, "film_atoms": 14, "film_atoms_near_the_least": 3, "near_means_within_angstrom": 0.35}, "Cu–Y": {"least_angstrom": 3.0, "mean_angstrom": 3.49, "film_atoms": 14, "film_atoms_near_the_least": 6, "near_means_within_angstrom": 0.35}}, "in_the_top_angstrom_of_a_cell_of_the_bare_face": "4 O", "area_angstrom2": 92.4, "film_principal_strains": [0.0558, -0.0139], "angle_as_laid_between_film_shortest_in_plane_bond_and_face_shortest_repeat_degrees": 21.2, "k_mesh": [4, 2, 1], "electron_barrier_with_HSE06_edges_eV": 1.57, "ceramic_HSE06_gap_on_its_mesh_eV": 5.75, "barrier_range_over_the_middle_atoms_eV": 0.34, "barrier_definition": "The bulk's HSE06 conduction edge, lined up on the electrostatic potential at the slab's middle atoms, less the slab's r²SCAN+rVV10 Fermi level. The range is the span of those atoms' line-ups. That span is between single sites of a thin, relaxed slab, and isn't the mean's error. In 173 test designs the innermost atoms alone moved the mean by at most about 0.25 eV.", "bulk_HSE06_and_r2SCAN_edges_seconds_on_16_CPUs": 59, "crystals": ["YTaO₄ is indexed in P2/c, with a = 5.103 Å, b = 5.430 Å, c = 5.291 Å, β = 96.4°, as DFT relaxed it. It started from the Crystallography Open Database's entry 1535553, which PET-MAD relaxed first."], "structure_relaxed_by_PET_MAD": {"cell_angstrom": [[3.322, 6.67, 0.0], [-10.532, 6.67, 0.0], [0.0, 0.0, 26.65]], "elements": ["O", "O", "O", "O", "O", "O", "O", "O", "Ta", "Ta", "Y", "Y", "Y", "Y", "Ta", "Ta", "O", "O", "O", "O", "O", "O", "O", "O", "O", "O", "O", "O", "O", "O", "O", "O", "Ta", "Ta", "Y", "Y", "Y", "Y", "Ta", "Ta", "O", "O", "O", "O", "O", "O", "O", "O", "O", "O", "O", "O", "O", "O", "O", "O", "Ta", "Ta", "Y", "Y", "Y", "Y", "Ta", "Ta", "O", "O", "O", "O", "O", "O", "O", "O", "Cu", "Cu", "Cu", "Cu", "Cu", "Cu", "Cu", "Cu", "Cu", "Cu", "Cu", "Cu", "Cu", "Cu", "Cu", "Cu", "Cu", "Cu", "Cu", "Cu", "Cu", "Cu", "Cu", "Cu", "Cu", "Cu", "Cu", "Cu", "Cu", "Cu", "Cu", "Cu", "Cu", "Cu", "Cu", "Cu", "Cu", "Cu", "Cu", "Cu", "Cu", "Cu", "Cu", "Cu", "Cu", "Cu", "Cu", "Cu", "Cu", "Cu", "Cu", "Cu", "Cu", "Cu", "Cu", "Cu"], "positions_angstrom": [[-1.443, 6.025, 5.5], [-8.37, 6.025, 5.5], [2.38, 6.428, 5.918], [-4.547, 6.428, 5.918], [-2.446, 2.156, 5.817], [-6.051, 8.826, 5.817], [0.356, 2.596, 6.27], [-3.249, 9.265, 6.27], [-2.784, 5.379, 6.612], [-6.389, 12.049, 6.612], [-1.149, 8.42, 6.638], [-8.076, 8.42, 6.638], [0.614, 4.918, 6.705], [-6.313, 4.918, 6.705], [-1.087, 1.455, 6.784], [-4.692, 8.125, 6.784], [-4.202, 4.014, 6.606], [-7.807, 10.684, 6.606], [-1.473, 4.443, 7.593], [-5.078, 11.113, 7.593], [-2.823, 6.965, 7.666], [-9.751, 6.965, 7.666], [0.487, 7.014, 7.735], [-6.441, 7.014, 7.735], [-1.162, 1.886, 8.756], [-4.767, 8.555, 8.756], [-1.18, 8.762, 8.892], [-8.108, 8.762, 8.892], [0.94, 4.472, 8.924], [-5.988, 4.472, 8.924], [-3.275, 4.917, 9.601], [-6.88, 11.587, 9.601], [0.477, 7.528, 9.661], [-6.45, 7.528, 9.661], [-1.184, 4.022, 9.783], [-4.789, 10.692, 9.783], [-2.987, 7.224, 9.878], [-9.914, 7.224, 9.878], [-4.647, 3.726, 9.994], [-8.245, 10.393, 9.973], [-0.89, 6.343, 10.136], [-7.817, 6.334, 10.09], [1.83, 6.78, 10.742], [-5.091, 6.78, 10.74], [-2.974, 2.506, 10.77], [-6.551, 9.187, 10.753], [0.553, 2.633, 10.886], [-3.008, 9.333, 10.919], [-4.708, 4.22, 11.958], [-8.34, 10.841, 11.898], [-1.229, 4.294, 12.047], [-4.839, 11.004, 12.116], [-2.699, 6.71, 12.215], [-9.604, 6.776, 12.201], [0.026, 7.218, 13.028], [-6.937, 7.178, 12.944], [0.476, 3.094, 12.795], [-3.117, 9.818, 12.847], [2.141, 6.264, 12.955], [-4.852, 6.331, 12.958], [-3.006, 2.809, 13.022], [-6.641, 9.479, 13.001], [-1.341, 5.884, 13.161], [-8.341, 5.906, 13.256], [-0.92, 1.938, 13.365], [-4.511, 8.615, 13.272], [-1.752, 9.146, 13.923], [-8.701, 9.045, 13.828], [0.446, 4.782, 13.786], [-6.532, 4.791, 13.899], [-2.615, 4.845, 14.235], [-6.652, 11.579, 14.037], [-7.267, 12.471, 15.805], [-8.234, 14.791, 15.776], [-4.092, 11.05, 15.844], [-4.898, 13.391, 15.943], [-5.663, 15.732, 15.817], [-9.838, 11.504, 15.805], [-0.139, 7.174, 15.845], [-1.007, 9.507, 15.864], [-1.702, 12.001, 15.974], [-2.517, 14.346, 15.95], [-6.528, 10.064, 15.971], [1.452, 10.465, 15.901], [0.756, 12.897, 15.812], [-3.443, 8.558, 15.854], [-8.257, 10.778, 17.575], [-8.978, 13.136, 17.531], [-4.936, 9.354, 17.61], [-5.746, 11.728, 17.634], [-6.593, 14.117, 17.573], [-7.351, 16.474, 17.53], [-0.925, 5.501, 17.583], [-1.76, 7.856, 17.576], [-2.537, 10.261, 17.614], [-3.321, 12.668, 17.652], [-4.128, 15.084, 17.631], [0.705, 8.836, 17.574], [-0.1, 11.202, 17.633], [-0.836, 13.612, 17.61], [-7.395, 12.427, 19.37], [-8.188, 14.809, 19.37], [-4.149, 10.997, 19.37], [-4.941, 13.379, 19.37], [-5.734, 15.761, 19.37], [-9.849, 11.474, 19.37], [-0.109, 7.186, 19.37], [-0.902, 9.568, 19.37], [-1.695, 11.95, 19.37], [-2.488, 14.332, 19.37], [-6.602, 10.045, 19.37], [1.552, 10.521, 19.37], [0.759, 12.903, 19.37], [-3.356, 8.615, 19.37], [-8.226, 10.759, 21.15], [-9.018, 13.141, 21.15], [-4.979, 9.33, 21.15], [-5.772, 11.712, 21.15], [-6.565, 14.094, 21.15], [-7.357, 16.476, 21.15], [-0.94, 5.519, 21.15], [-1.733, 7.901, 21.15], [-2.525, 10.283, 21.15], [-3.318, 12.665, 21.15], [-4.111, 15.047, 21.15], [0.721, 8.854, 21.15], [-0.072, 11.236, 21.15], [-0.864, 13.618, 21.15]]}, "structure_relaxed_by_DFT": {"cell_angstrom": [[3.322, 6.67, 0.0], [-10.532, 6.67, 0.0], [0.0, 0.0, 26.65]], "elements": ["O", "O", "O", "O", "O", "O", "O", "O", "Ta", "Ta", "Y", "Y", "Y", "Y", "Ta", "Ta", "O", "O", "O", "O", "O", "O", "O", "O", "O", "O", "O", "O", "O", "O", "O", "O", "Ta", "Ta", "Y", "Y", "Y", "Y", "Ta", "Ta", "O", "O", "O", "O", "O", "O", "O", "O", "O", "O", "O", "O", "O", "O", "O", "O", "Ta", "Ta", "Y", "Y", "Y", "Y", "Ta", "Ta", "O", "O", "O", "O", "O", "O", "O", "O", "Cu", "Cu", "Cu", "Cu", "Cu", "Cu", "Cu", "Cu", "Cu", "Cu", "Cu", "Cu", "Cu", "Cu", "Cu", "Cu", "Cu", "Cu", "Cu", "Cu", "Cu", "Cu", "Cu", "Cu", "Cu", "Cu", "Cu", "Cu", "Cu", "Cu", "Cu", "Cu", "Cu", "Cu", "Cu", "Cu", "Cu", "Cu", "Cu", "Cu", "Cu", "Cu", "Cu", "Cu", "Cu", "Cu", "Cu", "Cu", "Cu", "Cu", "Cu", "Cu", "Cu", "Cu", "Cu", "Cu"], "positions_angstrom": [[-1.443, 6.025, 5.5], [-8.37, 6.025, 5.5], [2.38, 6.428, 5.918], [-4.547, 6.428, 5.918], [-2.446, 2.156, 5.817], [-6.051, 8.826, 5.817], [0.356, 2.596, 6.27], [-3.249, 9.265, 6.27], [-2.784, 5.379, 6.612], [-6.389, 12.049, 6.612], [-1.149, 8.42, 6.638], [-8.076, 8.42, 6.638], [0.614, 4.918, 6.705], [-6.313, 4.918, 6.705], [-1.087, 1.455, 6.784], [-4.692, 8.125, 6.784], [-4.202, 4.014, 6.606], [-7.807, 10.684, 6.606], [-1.473, 4.443, 7.593], [-5.078, 11.113, 7.593], [-2.823, 6.965, 7.666], [-9.751, 6.965, 7.666], [0.487, 7.014, 7.735], [-6.441, 7.014, 7.735], [-1.162, 1.886, 8.756], [-4.767, 8.555, 8.756], [-1.18, 8.762, 8.892], [-8.108, 8.762, 8.892], [0.94, 4.472, 8.924], [-5.988, 4.472, 8.924], [-3.275, 4.917, 9.601], [-6.88, 11.587, 9.601], [0.477, 7.528, 9.661], [-6.45, 7.528, 9.661], [-1.184, 4.022, 9.783], [-4.789, 10.692, 9.783], [-2.987, 7.224, 9.878], [-9.914, 7.224, 9.878], [-4.649, 3.721, 10.005], [-8.248, 10.389, 9.988], [-0.892, 6.335, 10.092], [-7.818, 6.328, 10.065], [1.834, 6.776, 10.716], [-5.088, 6.778, 10.715], [-2.974, 2.508, 10.752], [-6.561, 9.185, 10.743], [0.556, 2.638, 10.856], [-3.007, 9.329, 10.886], [-4.719, 4.236, 11.925], [-8.35, 10.86, 11.88], [-1.229, 4.285, 12.046], [-4.838, 10.985, 12.093], [-2.686, 6.715, 12.195], [-9.607, 6.795, 12.171], [0.038, 7.217, 12.968], [-6.917, 7.189, 12.893], [0.463, 3.104, 12.774], [-3.117, 9.825, 12.82], [2.154, 6.269, 12.957], [-4.822, 6.33, 12.972], [-2.993, 2.819, 13.009], [-6.626, 9.496, 13.008], [-1.334, 5.904, 13.195], [-8.319, 5.925, 13.231], [-0.912, 1.932, 13.368], [-4.498, 8.606, 13.258], [-1.738, 9.158, 13.877], [-8.699, 9.058, 13.792], [0.44, 4.784, 13.778], [-6.529, 4.798, 13.869], [-2.704, 4.816, 14.165], [-6.661, 11.604, 13.991], [-7.314, 12.458, 15.776], [-8.266, 14.788, 15.732], [-4.125, 11.024, 15.811], [-4.912, 13.369, 15.87], [-5.674, 15.719, 15.769], [-9.862, 11.492, 15.777], [-0.184, 7.152, 15.772], [-1.041, 9.499, 15.81], [-1.727, 11.998, 15.931], [-2.535, 14.341, 15.894], [-6.553, 10.052, 15.95], [1.422, 10.463, 15.838], [0.74, 12.916, 15.743], [-3.485, 8.555, 15.814], [-8.28, 10.766, 17.52], [-9.014, 13.134, 17.472], [-4.963, 9.345, 17.562], [-5.769, 11.726, 17.579], [-6.605, 14.11, 17.509], [-7.376, 16.468, 17.467], [-0.966, 5.492, 17.521], [-1.783, 7.854, 17.521], [-2.56, 10.256, 17.549], [-3.348, 12.661, 17.599], [-4.151, 15.06, 17.574], [0.673, 8.824, 17.501], [-0.127, 11.196, 17.563], [-0.863, 13.599, 17.546], [-7.42, 12.417, 19.285], [-8.213, 14.799, 19.285], [-4.173, 10.988, 19.285], [-4.966, 13.37, 19.285], [-5.759, 15.752, 19.285], [-9.874, 11.464, 19.285], [-0.134, 7.177, 19.285], [-0.927, 9.559, 19.285], [-1.72, 11.941, 19.285], [-2.512, 14.323, 19.285], [-6.627, 10.035, 19.285], [1.527, 10.512, 19.285], [0.734, 12.894, 19.285], [-3.381, 8.606, 19.285], [-8.25, 10.75, 21.065], [-9.043, 13.132, 21.065], [-5.004, 9.32, 21.065], [-5.797, 11.702, 21.065], [-6.589, 14.084, 21.065], [-7.382, 16.466, 21.065], [-0.965, 5.509, 21.065], [-1.757, 7.891, 21.065], [-2.55, 10.273, 21.065], [-3.343, 12.655, 21.065], [-4.136, 15.037, 21.065], [0.696, 8.844, 21.065], [-0.096, 11.226, 21.065], [-0.889, 13.608, 21.065]]}, "run_times": ["search of a film's placings with PET-MAD (128 atoms): 151 s on 16 vCPUs (AMD EPYC).", "r²SCAN+rVV10 relaxation of a slab, 5 runs (56 to 128 atoms): 67 to 661 s each on 16 vCPUs (AMD EPYC, Intel Xeon).", "r²SCAN+rVV10 levels of a slab (128 atoms): 172 s on 16 vCPUs (Intel Xeon)."]}